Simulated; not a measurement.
{"formula": "CuAlS2", "space_group": "I-42d", "property": "point defect", "of": {"defect": "N on S's site"}, "method": {"name": "HSE06 supercell at one k-point, with the atoms held where r²SCAN left them after a search in PBEsol, and corrected for its size", "program": "VASP 6.6.1, with our DFT code for the band gap and the permittivities, and pydefect 0.10.1 for the correction", "known_error": "Only two deep acceptors' levels were checked, which were 0.06 and 0.13 eV deeper than measured."}, "notes": ["Charges from +1 to −1 were calculated, in a supercell of 48 atoms whose images lie 9.9 Å apart. There, at one mean-value k-point, away from Γ, VASP relaxed six defect structures with PBEsol, and then, with r²SCAN, the best at each charge that the defect held. A relaxation stops, often at its first step in the second functional, once it is predicted to gain under 4 meV more in the first or 8 meV in the second, and that gain is counted. One that runs out of steps may have up to 50 meV left. The size correction (after Kumagai and Oba) uses a static permittivity of 7.8 to 8.1 by axis.", "Only the nearest neighbours are listed, so longer bonds may be left out.", "The remaining notes are on the crystal's structure and ground state.", "r²SCAN puts Cu's and Ag's filled d levels too high, so such a compound's gap is typically 0.6 to 1.1 eV too narrow, and can close."], "caution": "Some of these results are doubtful; see the notes after them.", "structure": {"cell": {"a": 5.294, "c": 10.478}, "sites": [["Cu", "4a", 0, 0, 0], ["Al", "4b", 0, 0, 0.5], ["S", "8d", 0.2568, 0.25, 0.125]], "relaxed_in": "r²SCAN", "starting_structure": "a measured one from the Crystallography Open Database"}, "values": {"host_band_gap_eV": 3.16, "stable_charges": [0, -1], "transition_levels": [{"charges": "0/-1", "above_valence_band_eV": 0.65, "below_conduction_band_eV": 2.51}]}, "ground_state": {"method": "r²SCAN", "program": "our DFT code", "energy_above_hull_meV_per_atom": 0, "magnetic_order": "none"}, "notes_on_the_results": {"notes": ["VASP then ran HSE06 on three of the defect's structures and on the perfect cell, with the atoms held. Those are the states that were stable in r²SCAN or might become so, and the hybrid hasn't tested any other charge. The valence-band top is the perfect cell's highest level, moved by r²SCAN's step from its k-point to the true top, and the gap of 3.2 eV is HSE06's by our DFT code.", "As the Fermi level rises through the gap, the defect's charge goes from 0 to −1. (0/−1) lies 0.65 eV above the valence-band top and 2.51 eV below the conduction-band bottom. No positive state was found to be stable in the gap.", "Counting from the valence-band top, the study from r²SCAN's energies, in the same gap, has (0/−1) at 1.01 eV.", "At a charge of −1, it has 2 Al at 1.82 Å and 2 Cu at 2.00 Å, where S had 2 Al at 2.26 Å and 2 Cu at 2.31 Å. At a charge of 0, with one unpaired electron and 83% of the atoms' spin on two Cu and one N, it has 2 Al at 1.85 Å and 2 Cu at 1.97 Å, where S had 2 Al at 2.26 Å and 2 Cu at 2.31 Å, and lies 0.3 Å off the site.", "HSE06 often makes so wide a gap too narrow, by a few tenths of an eV or, in the widest, by over 2 eV, so levels may lie further from one edge or both than is given, and one just inside the true gap may be missed."]}, "run_times": {"this_property": ["Our DFT code, r²SCAN single point (8 atoms, 75 k-points): 2 s on 4 vCPUs (AMD EPYC).", "Our DFT code, HSE06 single point with band energies (8 atoms, 75 k-points, bands at 2 k-points): 17 s on 16 vCPUs (AMD EPYC).", "Our DFT code, r²SCAN single point with band energies (8 atoms, 147 k-points, bands at 4 k-points): 3 s on 4 vCPUs (AMD EPYC).", "Our DFT code, r²SCAN DFPT Γ-point phonons, permittivity and Born charges with their ground state (8 atoms, 5×5×5 k-mesh, 6×6×6 k-mesh for the field's response in a reduced basis): 66 s on 16 vCPUs (AMD EPYC).", "pydefect, finite-size charge corrections, 12 runs: 2 s each on 4 vCPUs (Intel Xeon), summing to 24 s.", "Its runs, timed or not, include those on the perfect crystal, and the semilocal search for the defect's structures."]}}